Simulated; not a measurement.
{"material": "Zr₂Rh on 6H-SiC(0001)", "family": "contacts to silicon carbide", "design": {"semiconductor": "6H-SiC", "face": "(0001)", "contact": "Zr2Rh"}, "name": "Zr₂Rh on 6H-SiC(0001)", "semiconductor": "6H-SiC", "semiconductor_face": "(0001)", "contact": "Zr2Rh", "contact_structure": "relaxed from COD 1524522", "contact_space_group": "I4/mcm", "spin": "none, so any magnetic order is left out", "terminating_element": null, "segregated_element": null, "method": "Periodic cells of alternating semiconductor and contact, each with two interfaces and its own orientation of the contact, which takes the strain. The learned potential PET-MAD chose each cell's endings and arrangement. Our DFT code then relaxed all but the semiconductor's middle in r²SCAN (PAW, 480 eV). A barrier joins r²SCAN's Fermi level to the bulk's HSE06 band edges through the electrostatic potential in that middle, with spin–orbit coupling in the valence edge. It is the named face's, and the interface energy is the mean of that face's and the opposite one's. The interface energy is against the bulk semiconductor and the strained contact, whose strain energy is the learned potential's, at the chemical potentials given, which are in the middle of any range that is left free, and against the pure element for any added atoms. That with no reservoir has each cell at the potentials that favour it least, of those that the two crystals allow. A relaxation has settled once its forces are under 0.12 eV/Å and the next step promises under 0.03 eV, or once they are under 0.35 eV/Å and two steps have gained under 0.03 eV.", "check_against_measurements": {"summary": "This method failed its comparison with measurements on such contacts. Against 8 published barriers of cleanly laid or reacted contacts on bare 6H-SiC, it was 0.39 eV off (root mean square), and 0.18 eV too high on average. Seven more, on oxygen-covered 3C-SiC, were 0.71 eV too low. Over all 15, the difference between two contacts was 0.51 eV off, which is worse than the 0.41 eV of predicting none, and had the right sign in only 12 of 23 pairs that differ by 0.2 eV or more. Most compounds, and interface energies, are unchecked. The calculated gaps are 0.11 to 0.14 eV under the measured ones in Hara's thesis (Kyoto University). So these values are this method's, and aren't known to be a real contact's.", "properties": {}}, "notes": ["on this polar face the barrier is rough, as the potential's slope in the semiconductor's middle is followed in a straight line to the face", "every interface is clean and at 0 K; the search lets the outer 3 to 4 Å of each crystal mix, which for a reactive metal can take up most or all of the contact, as that may be only 11 Å thick", "the search is short and can miss the lowest arrangement, and the barriers have no image lowering or band bending", "the k-mesh is shifted to leave out the zone's centre, so states at a band's very edge aren't sampled; a negative barrier means that the Fermi level lies in the band, and its size is rough", "VASP supplied the band edges' small steps from the k-mesh to the true extrema, and the spin–orbit shift", "the search could add or remove outer atoms, so the element that meets the contact needn't be the one that usually ends this face"], "electron_barrier_eV": 1.13, "hole_barrier_eV": 1.78, "hse06_band_gap_eV": 2.91, "interface_energy_J_per_m2": 0.89, "interface_energy_with_no_reservoir_J_per_m2": 1.23, "values_are": "means over the cells", "cells_without_a_result": 0, "barrier_standard_error_eV": 0.16, "barrier_standard_error_is": "from the 0.27 eV by which such a contact's cells usually scatter", "chemical_potentials_against_the_elements_eV": {"Si": -0.36, "C": -0.36, "Zr": -0.44, "Rh": -0.89}, "cells": [{"contact_face": "(112)", "contact_strains_percent": [0.6, -1.2], "area_angstrom2": 49.2, "formula": "C48Rh12Si55Zr23", "electron_barrier_eV": 1.1, "hole_barrier_eV": 1.81, "interface_energy_J_per_m2": 0.82, "rough_electron_barrier_at_the_opposite_face_eV": 1.35, "k_mesh": [6, 4, 1], "largest_force_eV_per_angstrom": 0.07, "relaxation_settled": true, "thickest_mixed_layer_angstrom": 0.6, "contact_atoms": 35, "contact_atoms_over_3.6_angstrom_from_the_semiconductors": 20, "structure_from_the_learned_potential": {"lattice_angstrom": [[0.0, 5.329, 0.0], [-9.23, 0.0, 0.0], [-3.296, 1.151, 36.3]], "species": ["Zr", "Zr", "Rh", "Rh", "Zr", "Zr", "Zr", "Zr", "Rh", "Rh", "Si", "Zr", "Si", "Si", "Si", "Si", "Si", "C", "C", "C", "C", "C", "C", "Si", "Si", "Si", "Si", "Si", "Si", "C", "C", "C", "C", "C", "C", "Si", "Si", "Si", "Si", "Si", "Si", "C", "C", "C", "C", "C", "C", "Si", "Si", "Si", "Si", "Si", "Si", "C", "C", "C", "C", "C", "C", "Si", "Si", "Si", "Si", "Si", "Si", "C", "C", "C", "C", "C", "C", "Si", "Si", "Si", "Si", "Si", "Si", "C", "C", "C", "C", "C", "C", "Si", "Si", "Si", "Si", "Si", "Si", "C", "C", "C", "C", "C", "C", "Si", "Si", "Si", "Si", "Si", "Si", "C", "C", "C", "C", "C", "C", "Si", "Si", "Si", "Si", "Si", "Si", "Rh", "Zr", "Rh", "Zr", "Si", "Zr", "Zr", "Rh", "Zr", "Rh", "Zr", "Zr", "Zr", "Rh", "Zr", "Zr", "Rh", "Zr", "Zr", "Rh", "Zr", "Zr", "Rh", "Zr", "Zr"], "cartesian_positions_angstrom": [[-4.659, 1.493, -14.114], [-1.518, 1.498, -14.092], [-5.232, 4.103, -14.063], [-0.939, 4.101, -14.044], [-7.699, 2.661, -13.547], [-3.081, 4.139, -12.345], [-6.098, 0.022, -11.839], [-0.058, 0.019, -11.831], [-0.845, 2.703, -11.478], [-5.311, 2.699, -11.485], [-7.692, 3.109, -10.944], [-3.077, 1.558, -10.308], [-1.82, 4.329, -9.823], [-4.338, 4.328, -9.825], [-6.269, 1.61, -9.646], [-9.116, 1.607, -9.646], [-7.691, 5.016, -9.606], [-3.077, 1.756, -7.952], [-4.61, 4.419, -7.906], [-1.546, 4.419, -7.904], [-7.692, 4.488, -7.809], [-0.009, 1.786, -7.81], [-6.146, 1.786, -7.81], [-3.078, 0.016, -7.282], [-1.585, 2.647, -7.267], [-4.57, 2.647, -7.267], [-7.693, 2.688, -7.223], [-0.03, -0.004, -7.207], [-6.125, -0.004, -7.207], [-6.142, 5.326, -5.332], [-7.693, 2.672, -5.34], [-3.078, 5.327, -5.367], [-4.608, 2.665, -5.358], [-0.014, -0.003, -5.332], [-1.547, 2.665, -5.358], [-7.692, 4.446, -4.711], [-0.01, 1.782, -4.718], [-4.604, 4.436, -4.718], [-6.145, 1.782, -4.718], [-1.551, 4.436, -4.718], [-3.077, 1.772, -4.726], [-7.692, 4.441, -2.831], [0.0, 1.776, -2.831], [-4.615, 4.441, -2.831], [-6.153, 1.776, -2.831], [-1.538, 4.441, -2.831], [-3.077, 1.776, -2.831], [0.0, 3.553, -2.204], [-1.538, 0.888, -2.204], [-6.153, 3.553, -2.204], [-7.692, 0.888, -2.204], [-3.077, 3.553, -2.204], [-4.615, 0.888, -2.204], [0.0, 3.553, -0.317], [-1.538, 0.888, -0.317], [-6.153, 3.553, -0.317], [-7.692, 0.888, -0.317], [-3.077, 3.553, -0.317], [-4.615, 0.888, -0.317], [-6.153, 5.329, 0.314], [-7.692, 2.664, 0.314], [-3.077, 5.329, 0.314], [-4.615, 2.664, 0.314], [0.0, 0.0, 0.314], [-1.538, 2.664, 0.314], [-6.153, 5.329, 2.206], [-7.692, 2.664, 2.206], [-3.077, 5.329, 2.206], [-4.615, 2.664, 2.206], [0.0, 0.0, 2.206], [-1.538, 2.664, 2.206], [0.0, 3.553, 2.831], [-1.538, 0.888, 2.831], [-6.153, 3.553, 2.831], [-7.692, 0.888, 2.831], [-3.077, 3.553, 2.831], [-4.615, 0.888, 2.831], [0.005, 3.553, 4.717], [-1.541, 0.894, 4.724], [-6.153, 3.55, 4.724], [-7.688, 0.889, 4.73], [-3.079, 3.554, 4.719], [-4.619, 0.884, 4.73], [-7.688, 4.438, 5.344], [0.003, 1.78, 5.342], [-4.616, 4.433, 5.353], [-6.151, 1.78, 5.36], [-1.536, 4.442, 5.325], [-3.086, 1.781, 5.347], [-1.531, 4.439, 7.205], [-7.687, 4.439, 7.24], [-3.092, 1.783, 7.246], [-9.228, 1.778, 7.243], [-4.615, 4.432, 7.255], [-6.154, 1.791, 7.273], [-9.231, 5.321, 7.829], [-3.062, 5.324, 7.831], [-1.549, 2.671, 7.835], [-6.151, 5.336, 7.86], [-7.697, 2.674, 7.889], [-4.618, 2.668, 7.928], [-3.032, 5.307, 9.699], [-1.565, 2.662, 9.729], [-9.223, 5.301, 9.72], [-6.14, 0.015, 9.74], [-7.714, 2.677, 9.826], [-4.619, 2.668, 9.904], [-0.058, 1.753, 10.292], [-1.531, 4.406, 10.417], [-3.045, 1.707, 10.414], [-7.645, 4.489, 10.406], [-4.589, 4.522, 10.41], [-6.194, 1.736, 10.491], [-9.182, 0.13, 12.091], [-7.945, 2.726, 12.513], [-3.976, 0.078, 12.541], [-4.717, 2.698, 12.589], [-1.933, 1.529, 12.734], [-6.458, 0.051, 13.394], [-1.834, 4.114, 13.578], [-8.593, 4.168, 14.803], [-0.267, 1.416, 14.923], [-4.334, 4.142, 14.991], [-3.294, 1.43, 15.139], [-6.43, 2.648, 15.508], [-1.797, 4.068, 16.655], [-4.274, 2.676, 17.366], [-4.829, -0.003, 17.435], [-7.995, -0.009, 17.318], [-8.564, 2.671, 17.254], [-1.769, 1.327, 18.173], [-6.426, 2.68, 18.936], [-8.59, 1.275, 19.742], [-0.285, 3.941, 19.74], [-3.242, 3.944, 19.76], [-4.191, 1.303, 19.81], [-6.383, 5.258, 20.615], [-1.764, 1.252, 21.338]]}, "structure_relaxed_in_r2scan": {"lattice_angstrom": [[0.0, 5.329, 0.0], [-9.23, 0.0, 0.0], [-3.305, 1.118, 36.355]], "species": ["Zr", "Zr", "Rh", "Rh", "Zr", "Zr", "Zr", "Zr", "Rh", "Rh", "Si", "Zr", "Si", "Si", "Si", "Si", "Si", "C", "C", "C", "C", "C", "C", "Si", "Si", "Si", "Si", "Si", "Si", "C", "C", "C", "C", "C", "C", "Si", "Si", "Si", "Si", "Si", "Si", "C", "C", "C", "C", "C", "C", "Si", "Si", "Si", "Si", "Si", "Si", "C", "C", "C", "C", "C", "C", "Si", "Si", "Si", "Si", "Si", "Si", "C", "C", "C", "C", "C", "C", "Si", "Si", "Si", "Si", "Si", "Si", "C", "C", "C", "C", "C", "C", "Si", "Si", "Si", "Si", "Si", "Si", "C", "C", "C", "C", "C", "C", "Si", "Si", "Si", "Si", "Si", "Si", "C", "C", "C", "C", "C", "C", "Si", "Si", "Si", "Si", "Si", "Si", "Rh", "Zr", "Rh", "Zr", "Si", "Zr", "Zr", "Rh", "Zr", "Rh", "Zr", "Zr", "Zr", "Rh", "Zr", "Zr", "Rh", "Zr", "Zr", "Rh", "Zr", "Zr", "Rh", "Zr", "Zr"], "cartesian_positions_angstrom": [[-4.692, 1.501, -14.094], [-1.482, 1.492, -14.074], [-5.204, 4.117, -14.06], [-0.97, 4.109, -14.042], [-7.695, 2.691, -13.564], [-3.08, 4.223, -12.261], [-6.136, 0.02, -11.849], [-0.018, 0.016, -11.844], [-0.843, 2.704, -11.47], [-5.314, 2.707, -11.476], [-7.694, 3.086, -10.979], [-3.077, 1.564, -10.354], [-1.758, 4.352, -9.818], [-4.399, 4.354, -9.819], [-6.258, 1.627, -9.642], [-9.128, 1.624, -9.639], [-7.691, 5.014, -9.623], [-3.077, 1.756, -7.95], [-4.61, 4.42, -7.902], [-1.545, 4.42, -7.901], [-7.692, 4.485, -7.826], [-0.007, 1.783, -7.805], [-6.146, 1.784, -7.807], [-3.077, 0.016, -7.282], [-1.587, 2.649, -7.268], [-4.567, 2.649, -7.269], [-7.692, 2.687, -7.226], [-0.029, -0.006, -7.209], [-6.124, -0.006, -7.209], [-6.142, 5.325, -5.329], [-7.692, 2.672, -5.339], [-3.077, 5.327, -5.362], [-4.608, 2.664, -5.355], [-0.011, -0.004, -5.329], [-1.546, 2.664, -5.354], [-7.692, 4.443, -4.713], [-0.009, 1.782, -4.722], [-4.603, 4.435, -4.721], [-6.144, 1.782, -4.722], [-1.55, 4.435, -4.721], [-3.077, 1.772, -4.726], [-7.692, 4.441, -2.831], [0.0, 1.776, -2.831], [-4.615, 4.441, -2.831], [-6.153, 1.776, -2.831], [-1.538, 4.441, -2.831], [-3.077, 1.776, -2.831], [0.0, 3.553, -2.204], [-1.538, 0.888, -2.204], [-6.153, 3.553, -2.204], [-7.692, 0.888, -2.204], [-3.077, 3.553, -2.204], [-4.615, 0.888, -2.204], [0.0, 3.553, -0.317], [-1.538, 0.888, -0.317], [-6.153, 3.553, -0.317], [-7.692, 0.888, -0.317], [-3.077, 3.553, -0.317], [-4.615, 0.888, -0.317], [-6.153, 5.329, 0.314], [-7.692, 2.664, 0.314], [-3.077, 5.329, 0.314], [-4.615, 2.664, 0.314], [0.0, 0.0, 0.314], [-1.538, 2.664, 0.314], [-6.153, 5.329, 2.206], [-7.692, 2.664, 2.206], [-3.077, 5.329, 2.206], [-4.615, 2.664, 2.206], [0.0, 0.0, 2.206], [-1.538, 2.664, 2.206], [0.0, 3.553, 2.831], [-1.538, 0.888, 2.831], [-6.153, 3.553, 2.831], [-7.692, 0.888, 2.831], [-3.077, 3.553, 2.831], [-4.615, 0.888, 2.831], [0.004, 3.557, 4.706], [-1.54, 0.893, 4.721], [-6.147, 3.552, 4.717], [-7.687, 0.891, 4.726], [-3.082, 3.552, 4.713], [-4.618, 0.888, 4.733], [-7.684, 4.435, 5.336], [0.003, 1.788, 5.339], [-4.614, 4.436, 5.357], [-6.152, 1.786, 5.363], [-1.542, 4.437, 5.324], [-3.082, 1.782, 5.354], [-1.541, 4.431, 7.19], [-7.678, 4.434, 7.215], [-3.086, 1.784, 7.252], [-9.226, 1.792, 7.223], [-4.612, 4.439, 7.257], [-6.154, 1.797, 7.275], [-9.23, 5.321, 7.776], [-3.054, 5.324, 7.852], [-1.541, 2.67, 7.863], [-6.157, 5.339, 7.866], [-7.702, 2.681, 7.905], [-4.613, 2.675, 7.927], [-3.017, 5.308, 9.724], [-1.538, 2.654, 9.765], [-9.228, 5.294, 9.604], [-6.156, 0.022, 9.735], [-7.723, 2.686, 9.861], [-4.61, 2.683, 9.901], [-0.049, 1.672, 10.323], [-1.464, 4.431, 10.455], [-3.035, 1.717, 10.415], [-7.707, 4.548, 10.431], [-4.601, 4.543, 10.422], [-6.185, 1.75, 10.475], [-9.131, 0.208, 12.367], [-7.916, 2.732, 12.528], [-4.051, 0.051, 12.585], [-4.694, 2.699, 12.579], [-1.995, 1.511, 12.821], [-6.468, -0.018, 13.621], [-1.872, 4.142, 13.629], [-8.643, 4.052, 14.877], [-0.284, 1.411, 15.029], [-4.308, 4.093, 15.041], [-3.29, 1.437, 15.221], [-6.446, 2.582, 15.557], [-1.81, 4.051, 16.773], [-4.291, 2.659, 17.444], [-4.797, -0.013, 17.469], [-8.027, -0.036, 17.373], [-8.564, 2.639, 17.345], [-1.786, 1.303, 18.264], [-6.428, 2.652, 18.992], [-8.598, 1.254, 19.815], [-0.29, 3.938, 19.81], [-3.271, 3.936, 19.837], [-4.216, 1.281, 19.879], [-6.398, 5.237, 20.683], [-1.77, 1.269, 21.432]]}}, {"contact_face": "(110)", "contact_strains_percent": [0.6, -5.8], "area_angstrom2": 24.6, "formula": "C24Rh4Si24Zr10", "electron_barrier_eV": 1.25, "hole_barrier_eV": 1.66, "interface_energy_J_per_m2": 0.71, "rough_electron_barrier_at_the_opposite_face_eV": 0.59, "k_mesh": [6, 6, 1], "largest_force_eV_per_angstrom": 0.117, "relaxation_settled": true, "thickest_mixed_layer_angstrom": 0.0, "contact_atoms": 14, "contact_atoms_over_3.6_angstrom_from_the_semiconductors": 8, "structure_from_the_learned_potential": {"lattice_angstrom": [[0.0, 5.329, 0.0], [-4.615, -2.664, 0.0], [1.646, -0.862, 31.003]], "species": ["Zr", "Zr", "Zr", "C", "C", "C", "Si", "Si", "Si", "C", "C", "C", "Si", "Si", "Si", "C", "C", "C", "Si", "Si", "Si", "C", "C", "C", "Si", "Si", "Si", "C", "C", "C", "Si", "Si", "Si", "C", "C", "C", "Si", "Si", "Si", "C", "C", "C", "Si", "Si", "Si", "C", "C", "C", "Si", "Si", "Si", "Zr", "Zr", "Zr", "Rh", "Rh", "Zr", "Zr", "Zr", "Zr", "Rh", "Rh"], "cartesian_positions_angstrom": [[-4.611, -2.667, -12.572], [-3.093, -0.001, -12.034], [-1.522, 2.662, -12.035], [-3.082, 3.546, -10.392], [-1.536, 0.884, -10.391], [-4.617, 0.897, -10.384], [-4.616, -0.92, -9.746], [-1.515, -0.874, -9.742], [-3.103, 1.79, -9.742], [-4.616, -0.888, -7.868], [-3.076, 1.775, -7.866], [-1.541, -0.89, -7.866], [-3.078, -0.001, -7.229], [-1.539, 2.663, -7.229], [-4.616, 2.663, -7.225], [-3.078, 0.0, -5.347], [-0.001, 0.0, -5.346], [-1.539, 2.664, -5.347], [-0.001, 1.777, -4.715], [-1.539, 4.441, -4.715], [-3.077, 1.776, -4.715], [0.0, 1.776, -2.831], [-1.538, 4.441, -2.831], [-3.077, 1.776, -2.831], [-1.538, 0.888, -2.204], [-3.077, -1.776, -2.204], [0.0, 3.553, -2.204], [-1.538, 0.888, -0.317], [-3.077, -1.776, -0.317], [0.0, 3.553, -0.317], [-3.077, 0.0, 0.314], [0.0, 0.0, 0.314], [-1.538, 2.664, 0.314], [-3.077, 0.0, 2.206], [0.0, 0.0, 2.206], [-1.538, 2.664, 2.206], [-1.538, 0.888, 2.831], [-3.077, -1.776, 2.831], [0.0, 3.553, 2.831], [-1.531, 0.884, 4.728], [-3.076, -1.767, 4.728], [-0.007, 3.549, 4.728], [-0.0, 1.777, 5.365], [-1.538, 4.441, 5.365], [-3.076, 1.777, 5.303], [-3.079, 1.777, 7.157], [-1.538, 4.442, 7.278], [-4.619, -0.887, 7.278], [-3.078, 0.059, 7.845], [-4.564, 2.635, 7.852], [-1.593, 2.634, 7.85], [-4.589, -0.888, 9.911], [-1.561, -0.887, 9.91], [-3.075, 1.787, 10.74], [-0.75, 0.439, 12.218], [-0.768, 3.098, 12.218], [-3.061, -0.892, 12.869], [-4.538, 1.763, 14.448], [-1.54, 1.765, 14.494], [-2.985, -0.887, 16.101], [-0.698, 3.083, 16.702], [-0.618, 0.412, 16.701]]}, "structure_relaxed_in_r2scan": {"lattice_angstrom": [[0.0, 5.329, 0.0], [-4.615, -2.664, 0.0], [1.683, -0.904, 31.053]], "species": ["Zr", "Zr", "Zr", "C", "C", "C", "Si", "Si", "Si", "C", "C", "C", "Si", "Si", "Si", "C", "C", "C", "Si", "Si", "Si", "C", "C", "C", "Si", "Si", "Si", "C", "C", "C", "Si", "Si", "Si", "C", "C", "C", "Si", "Si", "Si", "C", "C", "C", "Si", "Si", "Si", "C", "C", "C", "Si", "Si", "Si", "Zr", "Zr", "Zr", "Rh", "Rh", "Zr", "Zr", "Zr", "Zr", "Rh", "Rh"], "cartesian_positions_angstrom": [[-4.611, -2.67, -12.385], [-3.076, -0.001, -12.088], [-1.538, 2.668, -12.087], [-3.082, 3.545, -10.397], [-1.53, 0.88, -10.397], [-4.614, 0.894, -10.397], [-4.614, -0.912, -9.756], [-1.522, -0.882, -9.756], [-3.09, 1.782, -9.756], [-4.614, -0.888, -7.868], [-3.074, 1.775, -7.869], [-1.538, -0.89, -7.869], [-3.076, -0.001, -7.238], [-1.537, 2.663, -7.238], [-4.614, 2.664, -7.235], [-3.076, -0.0, -5.346], [0.0, -0.001, -5.344], [-1.538, 2.664, -5.346], [0.0, 1.776, -4.717], [-1.538, 4.44, -4.717], [-3.076, 1.776, -4.717], [0.0, 1.776, -2.831], [-1.538, 4.441, -2.831], [-3.077, 1.776, -2.831], [-1.538, 0.888, -2.204], [-3.077, -1.776, -2.204], [0.0, 3.553, -2.204], [-1.538, 0.888, -0.317], [-3.077, -1.776, -0.317], [0.0, 3.553, -0.317], [-3.077, 0.0, 0.314], [0.0, 0.0, 0.314], [-1.538, 2.664, 0.314], [-3.077, 0.0, 2.206], [0.0, 0.0, 2.206], [-1.538, 2.664, 2.206], [-1.538, 0.888, 2.831], [-3.077, -1.776, 2.831], [0.0, 3.553, 2.831], [-1.53, 0.885, 4.716], [-3.077, -1.763, 4.717], [-0.009, 3.55, 4.716], [-0.002, 1.779, 5.368], [-1.537, 4.444, 5.369], [-3.077, 1.78, 5.296], [-3.077, 1.784, 7.132], [-1.536, 4.448, 7.271], [-4.618, -0.882, 7.27], [-3.078, 0.077, 7.848], [-4.547, 2.635, 7.875], [-1.606, 2.634, 7.873], [-4.59, -0.862, 9.906], [-1.563, -0.87, 9.899], [-3.088, 1.803, 10.784], [-0.7, 0.401, 12.143], [-0.856, 3.056, 12.143], [-3.056, -0.894, 12.976], [-4.561, 1.726, 14.432], [-1.489, 1.723, 14.507], [-2.968, -0.928, 16.052], [-0.734, 3.034, 16.758], [-0.535, 0.356, 16.772]]}}, {"contact_face": "(101)", "contact_strains_percent": [4.2, -1.5], "area_angstrom2": 57.4, "formula": "C64Rh14Si64Zr24", "electron_barrier_eV": 1.05, "hole_barrier_eV": 1.86, "interface_energy_J_per_m2": 1.15, "rough_electron_barrier_at_the_opposite_face_eV": 1.33, "k_mesh": [6, 4, 1], "largest_force_eV_per_angstrom": 0.091, "relaxation_settled": true, "thickest_mixed_layer_angstrom": 0.3, "contact_atoms": 38, "contact_atoms_over_3.6_angstrom_from_the_semiconductors": 22, "structure_from_the_learned_potential": {"lattice_angstrom": [[0.0, 5.329, 0.0], [-10.768, -2.664, 0.0], [-4.003, -3.01, 36.036]], "species": ["Zr", "Zr", "Rh", "Rh", "Zr", "Zr", "Zr", "Rh", "Rh", "Zr", "Zr", "Zr", "Si", "Rh", "C", "C", "C", "C", "C", "C", "C", "Si", "Si", "Si", "Si", "Si", "Si", "Si", "C", "C", "C", "C", "C", "C", "C", "Si", "Si", "Si", "Si", "Si", "Si", "Si", "C", "C", "C", "C", "C", "C", "C", "Si", "Si", "Si", "Si", "Si", "Si", "Si", "C", "C", "C", "C", "C", "C", "C", "Si", "Si", "Si", "Si", "Si", "Si", "Si", "C", "C", "C", "C", "C", "C", "C", "Si", "Si", "Si", "Si", "Si", "Si", "Si", "C", "C", "C", "C", "C", "C", "C", "Si", "Si", "Si", "Si", "Si", "Si", "Si", "C", "C", "C", "C", "C", "C", "C", "Si", "Si", "Si", "Si", "Si", "Si", "Si", "C", "C", "C", "C", "C", "C", "C", "Si", "Si", "Si", "Si", "Si", "Si", "Si", "C", "C", "C", "C", "C", "C", "C", "Si", "Si", "Si", "Si", "Si", "Si", "Si", "Rh", "C", "Zr", "Zr", "Rh", "Rh", "Zr", "Zr", "Zr", "Zr", "Rh", "Rh", "Zr", "Zr", "Zr", "Zr", "Rh", "Rh", "Zr", "Zr", "Zr", "Zr", "Rh", "Rh", "Zr", "Zr"], "cartesian_positions_angstrom": [[-4.455, 1.158, -15.104], [-9.842, 2.528, -15.084], [-7.534, 1.142, -14.787], [-1.911, -0.187, -14.736], [-6.67, -1.46, -14.603], [-1.194, 2.516, -14.406], [-3.751, 3.807, -12.851], [-3.37, 1.074, -12.711], [-8.639, 2.722, -12.707], [-6.103, 1.102, -12.424], [-9.146, 0.04, -12.287], [-0.55, -0.03, -12.246], [-6.485, 3.776, -12.076], [-1.335, 2.678, -11.869], [-9.247, -1.736, -10.472], [-4.636, 0.887, -10.469], [-3.067, 3.551, -10.439], [-7.68, 0.866, -10.422], [-10.754, 0.924, -10.382], [-1.527, 0.893, -10.342], [-6.167, 3.532, -10.254], [-9.192, 1.818, -9.824], [-3.109, 1.776, -9.822], [-4.59, -0.874, -9.799], [-10.771, -0.874, -9.737], [-1.582, 4.442, -9.722], [-7.709, -0.876, -9.725], [-6.16, 1.747, -9.702], [-9.227, 1.784, -7.907], [-3.086, 1.774, -7.898], [-4.606, -0.888, -7.888], [-10.758, -0.883, -7.859], [-1.541, 4.444, -7.852], [-7.704, -0.89, -7.846], [-6.154, 1.757, -7.839], [-4.605, 2.665, -7.243], [-1.551, 2.657, -7.244], [-10.762, -2.664, -7.243], [-3.084, 0.009, -7.238], [-9.231, 0.014, -7.233], [-7.699, 2.661, -7.23], [-6.148, -0.018, -7.227], [-9.232, 0.007, -5.343], [-6.152, -0.006, -5.339], [-7.696, 2.662, -5.342], [-3.079, 0.002, -5.345], [-4.615, 2.665, -5.346], [0.002, -0.0, -5.349], [-1.541, 2.662, -5.35], [-0.001, 1.777, -4.722], [-7.694, -0.888, -4.719], [-9.232, 1.778, -4.715], [-4.613, -0.89, -4.718], [-6.153, 1.774, -4.721], [-1.539, 4.441, -4.724], [-3.078, 1.776, -4.719], [0.0, 1.776, -2.831], [-7.692, -0.888, -2.831], [-9.23, 1.776, -2.831], [-4.615, -0.888, -2.831], [-6.153, 1.776, -2.831], [-1.538, 4.441, -2.831], [-3.077, 1.776, -2.831], [-1.538, 0.888, -2.204], [-9.23, -1.776, -2.204], [0.0, 3.553, -2.204], [-6.153, 3.553, -2.204], [-7.692, 0.888, -2.204], [-3.077, 3.553, -2.204], [-4.615, 0.888, -2.204], [-1.538, 0.888, -0.317], [-9.23, -1.776, -0.317], [0.0, 3.553, -0.317], [-6.153, 3.553, -0.317], [-7.692, 0.888, -0.317], [-3.077, 3.553, -0.317], [-4.615, 0.888, -0.317], [-9.23, 0.0, 0.314], [-6.153, 0.0, 0.314], [-7.692, 2.664, 0.314], [-3.077, 0.0, 0.314], [-4.615, 2.664, 0.314], [0.0, 0.0, 0.314], [-1.538, 2.664, 0.314], [-9.23, 0.0, 2.206], [-6.153, 0.0, 2.206], [-7.692, 2.664, 2.206], [-3.077, 0.0, 2.206], [-4.615, 2.664, 2.206], [0.0, 0.0, 2.206], [-1.538, 2.664, 2.206], [-1.538, 0.888, 2.831], [-9.23, -1.776, 2.831], [0.0, 3.553, 2.831], [-6.153, 3.553, 2.831], [-7.692, 0.888, 2.831], [-3.077, 3.553, 2.831], [-4.615, 0.888, 2.831], [-1.533, 0.897, 4.719], [-9.225, -1.784, 4.735], [0.005, 3.547, 4.722], [-6.161, 3.553, 4.726], [-7.692, 0.887, 4.732], [-3.08, 3.563, 4.713], [-4.619, 0.891, 4.717], [0.012, 1.772, 5.357], [-7.696, -0.885, 5.366], [-9.232, 1.764, 5.366], [-4.626, -0.886, 5.338], [-6.153, 1.777, 5.351], [-1.531, 4.446, 5.324], [-3.081, 1.787, 5.323], [-1.527, 4.446, 7.2], [-3.084, 1.792, 7.202], [-4.63, -0.879, 7.233], [-6.149, 1.785, 7.252], [-10.752, -0.901, 7.262], [-9.236, 1.751, 7.277], [-7.697, -0.881, 7.28], [-3.07, 0.007, 7.779], [-1.533, 2.67, 7.802], [-4.611, 2.678, 7.862], [-7.7, 2.658, 7.868], [-6.159, 0.022, 7.887], [-10.771, 2.649, 7.892], [-9.234, -0.018, 7.958], [-3.065, 0.006, 9.623], [-1.543, 2.669, 9.668], [-7.707, 2.653, 9.73], [-4.601, 2.7, 9.81], [-0.016, 5.292, 9.814], [-6.151, 0.058, 9.827], [-9.241, -0.026, 9.943], [-3.025, 1.751, 10.28], [-4.588, -0.809, 10.332], [-1.591, 4.404, 10.357], [-7.607, -0.951, 10.459], [-0.124, 1.742, 10.462], [-6.179, 1.874, 10.476], [-9.216, 1.808, 10.519], [-3.193, 0.105, 12.065], [-9.101, 1.904, 12.4], [-4.056, 2.873, 12.582], [-9.208, -0.496, 12.622], [-6.876, 2.937, 12.652], [-1.179, 1.956, 12.732], [-6.05, 0.225, 12.922], [-0.557, 4.696, 13.085], [-8.594, 1.962, 14.596], [-3.256, 0.49, 14.609], [-2.609, 3.195, 14.875], [-7.844, -0.73, 14.894], [-0.082, 1.951, 15.247], [-5.479, 3.155, 15.251], [-0.749, 4.652, 16.625], [-6.164, 0.573, 16.726], [-3.702, -0.724, 17.042], [-8.994, 0.662, 17.046], [-2.94, 2.015, 17.376], [-8.321, -1.986, 17.458], [-0.157, 2.036, 18.694], [-5.56, 3.352, 18.787], [-4.777, 0.732, 19.171], [-10.224, 2.073, 19.119], [-2.294, 4.804, 19.39], [-7.672, 0.754, 19.514]]}, "structure_relaxed_in_r2scan": {"lattice_angstrom": [[0.0, 5.329, 0.0], [-10.768, -2.664, 0.0], [-3.941, -2.846, 36.041]], "species": ["Zr", "Zr", "Rh", "Rh", "Zr", "Zr", "Zr", "Rh", "Rh", "Zr", "Zr", "Zr", "Si", "Rh", "C", "C", "C", "C", "C", "C", "C", "Si", "Si", "Si", "Si", "Si", "Si", "Si", "C", "C", "C", "C", "C", "C", "C", "Si", "Si", "Si", "Si", "Si", "Si", "Si", "C", "C", "C", "C", "C", "C", "C", "Si", "Si", "Si", "Si", "Si", "Si", "Si", "C", "C", "C", "C", "C", "C", "C", "Si", "Si", "Si", "Si", "Si", "Si", "Si", "C", "C", "C", "C", "C", "C", "C", "Si", "Si", "Si", "Si", "Si", "Si", "Si", "C", "C", "C", "C", "C", "C", "C", "Si", "Si", "Si", "Si", "Si", "Si", "Si", "C", "C", "C", "C", "C", "C", "C", "Si", "Si", "Si", "Si", "Si", "Si", "Si", "C", "C", "C", "C", "C", "C", "C", "Si", "Si", "Si", "Si", "Si", "Si", "Si", "C", "C", "C", "C", "C", "C", "C", "Si", "Si", "Si", "Si", "Si", "Si", "Si", "Rh", "C", "Zr", "Zr", "Rh", "Rh", "Zr", "Zr", "Zr", "Zr", "Rh", "Rh", "Zr", "Zr", "Zr", "Zr", "Rh", "Rh", "Zr", "Zr", "Zr", "Zr", "Rh", "Rh", "Zr", "Zr"], "cartesian_positions_angstrom": [[-4.482, 1.117, -15.148], [-9.862, 2.536, -15.133], [-7.519, 1.136, -14.828], [-1.904, -0.166, -14.707], [-6.674, -1.46, -14.636], [-1.28, 2.479, -14.455], [-3.805, 3.823, -12.969], [-3.438, 1.049, -12.671], [-8.665, 2.664, -12.693], [-6.125, 1.076, -12.446], [-9.229, 0.058, -12.257], [-0.602, -0.036, -12.255], [-6.529, 3.727, -12.099], [-1.409, 2.727, -11.927], [-9.236, -1.738, -10.464], [-4.627, 0.904, -10.465], [-3.058, 3.557, -10.418], [-7.675, 0.867, -10.422], [-10.756, 0.912, -10.394], [-1.522, 0.906, -10.33], [-6.168, 3.552, -10.275], [-9.197, 1.822, -9.828], [-3.107, 1.785, -9.811], [-4.581, -0.864, -9.82], [-10.768, -0.878, -9.735], [-1.572, 4.454, -9.718], [-7.704, -0.872, -9.72], [-6.152, 1.761, -9.724], [-9.224, 1.785, -7.902], [-3.08, 1.776, -7.885], [-4.602, -0.885, -7.893], [-10.752, -0.878, -7.851], [-1.531, 4.445, -7.846], [-7.701, -0.888, -7.842], [-6.15, 1.766, -7.851], [-4.602, 2.669, -7.249], [-1.544, 2.661, -7.242], [-10.756, -2.661, -7.241], [-3.079, 0.009, -7.241], [-9.227, 0.016, -7.231], [-7.694, 2.661, -7.237], [-6.141, -0.01, -7.239], [-9.228, 0.008, -5.338], [-6.148, -0.003, -5.343], [-7.691, 2.662, -5.342], [-3.076, 0.002, -5.343], [-4.613, 2.667, -5.348], [0.006, 0.001, -5.344], [-1.538, 2.663, -5.344], [0.002, 1.778, -4.721], [-7.689, -0.887, -4.721], [-9.228, 1.779, -4.715], [-4.611, -0.889, -4.72], [-6.15, 1.776, -4.723], [-1.537, 4.442, -4.723], [-3.076, 1.777, -4.721], [0.0, 1.776, -2.831], [-7.692, -0.888, -2.831], [-9.23, 1.776, -2.831], [-4.615, -0.888, -2.831], [-6.153, 1.776, -2.831], [-1.538, 4.441, -2.831], [-3.077, 1.776, -2.831], [-1.538, 0.888, -2.204], [-9.23, -1.776, -2.204], [0.0, 3.553, -2.204], [-6.153, 3.553, -2.204], [-7.692, 0.888, -2.204], [-3.077, 3.553, -2.204], [-4.615, 0.888, -2.204], [-1.538, 0.888, -0.317], [-9.23, -1.776, -0.317], [0.0, 3.553, -0.317], [-6.153, 3.553, -0.317], [-7.692, 0.888, -0.317], [-3.077, 3.553, -0.317], [-4.615, 0.888, -0.317], [-9.23, 0.0, 0.314], [-6.153, 0.0, 0.314], [-7.692, 2.664, 0.314], [-3.077, 0.0, 0.314], [-4.615, 2.664, 0.314], [0.0, 0.0, 0.314], [-1.538, 2.664, 0.314], [-9.23, 0.0, 2.206], [-6.153, 0.0, 2.206], [-7.692, 2.664, 2.206], [-3.077, 0.0, 2.206], [-4.615, 2.664, 2.206], [0.0, 0.0, 2.206], [-1.538, 2.664, 2.206], [-1.538, 0.888, 2.831], [-9.23, -1.776, 2.831], [0.0, 3.553, 2.831], [-6.153, 3.553, 2.831], [-7.692, 0.888, 2.831], [-3.077, 3.553, 2.831], [-4.615, 0.888, 2.831], [-1.533, 0.891, 4.716], [-9.226, -1.789, 4.732], [0.007, 3.542, 4.718], [-6.161, 3.549, 4.723], [-7.691, 0.883, 4.73], [-3.078, 3.558, 4.709], [-4.619, 0.886, 4.714], [0.012, 1.766, 5.358], [-7.696, -0.89, 5.368], [-9.231, 1.759, 5.368], [-4.625, -0.893, 5.336], [-6.151, 1.774, 5.352], [-1.528, 4.439, 5.324], [-3.081, 1.782, 5.322], [-1.525, 4.434, 7.193], [-3.084, 1.783, 7.194], [-4.628, -0.892, 7.222], [-6.146, 1.779, 7.248], [-10.755, -0.909, 7.258], [-9.234, 1.746, 7.271], [-7.695, -0.89, 7.274], [-3.069, -0.005, 7.768], [-1.537, 2.658, 7.812], [-4.608, 2.669, 7.874], [-7.696, 2.65, 7.877], [-6.154, 0.012, 7.886], [-10.772, 2.638, 7.898], [-9.232, -0.025, 7.955], [-3.064, -0.009, 9.603], [-1.56, 2.66, 9.669], [-7.703, 2.641, 9.737], [-4.601, 2.687, 9.818], [-0.02, 5.287, 9.811], [-6.143, 0.039, 9.802], [-9.239, -0.036, 9.931], [-3.028, 1.722, 10.293], [-4.577, -0.816, 10.343], [-1.604, 4.393, 10.39], [-7.598, -0.953, 10.459], [-0.132, 1.738, 10.455], [-6.173, 1.84, 10.497], [-9.216, 1.806, 10.518], [-3.222, 0.097, 12.117], [-9.113, 1.911, 12.396], [-4.096, 2.824, 12.627], [-9.22, -0.52, 12.628], [-6.887, 2.927, 12.67], [-1.208, 1.99, 12.691], [-6.019, 0.212, 13.121], [-0.538, 4.706, 13.106], [-8.624, 1.927, 14.603], [-3.288, 0.49, 14.643], [-2.578, 3.236, 14.846], [-7.88, -0.734, 14.916], [-0.097, 2.003, 15.228], [-5.485, 3.133, 15.306], [-0.772, 4.684, 16.614], [-6.173, 0.556, 16.737], [-3.698, -0.674, 17.068], [-9.037, 0.695, 17.047], [-2.952, 2.095, 17.363], [-8.296, -1.955, 17.448], [-0.165, 2.159, 18.681], [-5.562, 3.445, 18.814], [-4.732, 0.857, 19.192], [-10.191, 2.208, 19.073], [-2.266, 4.978, 19.393], [-7.702, 0.846, 19.519]]}}], "notes_on_the_results": {"notes": ["the search could add or remove atoms at the chemical potentials given, as if from a reservoir, and the interface energy includes what that gained; had the two crystals been their only source, with pure elements left over, the same cells would give 1.23 J/m², or less if those elements reacted in turn"]}, "run_times": ["structure search with the learned potential PET-MAD, 4 runs (62 to 166 atoms): 284 to 624 s each on 16 vCPUs (AMD EPYC, Intel Xeon).", "r²SCAN relaxation in our DFT code, 3 runs (62 to 166 atoms): 186 to 405 s each on 16 vCPUs (AMD EPYC).", "r²SCAN single point in our DFT code (138 atoms): 448 s on 16 vCPUs (AMD EPYC).", "r²SCAN single point in our DFT code, 2 runs (62 to 166 atoms): 46 to 195 s each on 16 vCPUs (AMD EPYC, Intel Xeon)."]}